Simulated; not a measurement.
{"formula": "YFe4Al8", "space_group": "I4/mmm", "property": "Raman spectrum", "method": {"name": "harmonic modes at Γ, from force constants by displacements in r²SCAN", "program": "The DFT code, with our own scripts for the modes and their symmetries", "known_error": "In our tests on 8 metals, half of 23 measured Raman lines were met within 2.1%, but three were 13 to 15% off."}, "notes": ["The lines' areas aren't calculated.", "Scattering by magnons is left out.", "The k-points can move a metal's low modes far: in our tests a denser mesh raised one by half in one metal, and made a large imaginary one real in another.", "The remaining notes are on the crystal's structure and ground state.", "r²SCAN can give a metal moments that are too large, or that the real one lacks, and can choose the wrong order."], "caution": "Some of these results are doubtful; see the notes after them.", "values": {"lines_allowed_by_symmetry": 8, "strongest_line_cm-1": null, "strongest_line_percent_of_area": null, "strongest_line_efficiency_1e-9_per_cm_per_sr": null, "total_efficiency_1e-9_per_cm_per_sr": null, "lines": [{"frequency_cm-1": 178, "symmetry": "Eg", "kinetic_energy_and_motion": "Al 100%"}, {"frequency_cm-1": 205, "symmetry": "B1g", "kinetic_energy_and_motion": "Al 100%"}, {"frequency_cm-1": 254, "symmetry": "B2g", "kinetic_energy_and_motion": "Al 100%"}, {"frequency_cm-1": 264, "symmetry": "A1g", "kinetic_energy_and_motion": "Al 100%"}, {"frequency_cm-1": 313, "symmetry": "B1g", "kinetic_energy_and_motion": "Al 100%"}, {"frequency_cm-1": 317, "symmetry": "A1g", "kinetic_energy_and_motion": "Al 100%"}, {"frequency_cm-1": 344, "symmetry": "Eg", "kinetic_energy_and_motion": "Al 100%"}, {"frequency_cm-1": 354, "symmetry": "B2g", "kinetic_energy_and_motion": "Al 100%"}], "optical_modes_by_where_symmetry_allows_them": {"Raman": "2A1g + 2B1g + 2B2g + 2Eg", "infrared": "4A2u + 7Eu", "neither Raman nor infrared": "A1u + 2A2g + 2B1u + 3B2u"}}, "structure": {"cell": {"a": 8.718, "c": 4.997}, "sites": [["Y", "2a", 0, 0, 0], ["Fe", "8f", 0.25, 0.25, 0.25], ["Al", "8i", 0.3416, 0, 0], ["Al", "8j", 0.2776, 0.5, 0]], "relaxed_in": "r²SCAN", "starting_structure": "a calculated one from the Materials Project"}, "ground_state": {"method": "r²SCAN", "program": "dft", "energy_above_hull_meV_per_atom": 0, "magnetic_order": "ferromagnetic"}, "notes_on_the_results": {"notes": ["In r²SCAN the crystal has no gap, so any laser would be in resonance.", "A separate calculation of its harmonic spectrum, by frozen waves, found no imaginary mode at its own wavevectors."]}, "run_times": {"this_property": ["r²SCAN finite-difference Γ-point phonons with their ground state (13 atoms, 500 k-points, spin-polarised): 6.4 min on 16 vCPUs (AMD EPYC)."]}}